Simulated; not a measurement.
{"formula": "Sc6Mg7", "space_group": "R-3m", "property": "Bader charges", "method": {"name": "r²SCAN, with Bader's analysis of the density", "program": "our DFT code", "known_error": "In our tests on over 100 crystals, our DFT code's and VASP's mean charges of an element differed by 0.01 e in the median, and by about 0.3 e at most, in perchlorates, where our DFT code's match a calculation with all the electrons."}, "notes": ["Sites are numbered by element in the order of the structure's list, and are given only where an element's atoms differ by 0.05 e or more.", "A Bader charge is not an oxidation state: in a salt it's usually smaller, and in an alloy it also counts how the atoms share the space.", "Our own script averages the atoms' charges, and gives any maximum of the density on a bond between two like atoms of a non-metal or metalloid to those atoms.", "Electrons between the atoms, as in an electride, count as an atom's unless the density has a maximum there."], "caution": "Some of these results are doubtful; see the notes after them.", "values": {"mean_charges_e": {"Sc": 0.74, "Mg": null}, "charges_of_unlike_sites_e": {"Sc1": 1.0, "Sc2": 1.04, "Sc3": 0.19}, "mean_basin_volumes_Å3": {"Sc": 20.9, "Mg": 19.6}, "electrons_outside_the_atoms_per_formula_unit": null}, "structure": {"cell": {"a": 5.792, "c": 31.765}, "sites": [["Sc", "6c", 0, 0, 0.1654], ["Sc", "6c", 0, 0, 0.3494], ["Sc", "6c", 0, 0, 0.4545], ["Mg", "3a", 0, 0, 0], ["Mg", "18h", 0.1644, 0.8356, 0.743]], "relaxed_in": "r²SCAN", "starting_structure": "a calculated one from the Alexandria database"}, "ground_state": {"method": "r²SCAN", "program": "our DFT code", "energy_above_hull_meV_per_atom": 75, "magnetic_order": "none"}, "notes_on_the_results": {"notes": ["The density has maxima away from the nuclei, whose 5.05 electrons per formula unit belong to no atom.", "Some are so faint that a small change of the density could remove them. Mg has +0.08 e with them and about −0.64 without, so its charge is not settled.", "The basins leave out 15% of the cell, where the density is under 0.001 electrons per bohr³ or belongs to no atom."]}, "run_times": {"this_property": ["Our DFT code, r²SCAN single point with Bader charges (13 atoms, 338 k-points): 55 s on 4 vCPUs (Intel Xeon)."]}}